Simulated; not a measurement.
{"formula": "BaTa6O16", "space_group": "Amm2", "property": "Seebeck coefficient against doping and temperature", "of": {"carriers": "electrons"}, "method": {"name": "Boltzmann equation at a constant relaxation time, on HSE06's bands with spin–orbit coupling, as our own script fitted them to its levels and r²SCAN's", "program": "The DFT code and BoltzTraP2 26.3.1", "known_error": "In our only tests with gaps over 1 eV in r²SCAN, on three oxides and TiCoSb, whose gaps reach 2.2 eV, it fell short of all 14 measured coefficients, typically by a third. Our checks add no k-points between the lines that a note describes, so a value can occasionally be off by several times what they show, above all where many bands cross near an edge, as in a supercell."}, "notes": ["Each mass is that of one parabolic band with as many electrons and the same conductivity or Seebeck coefficient.", "The values without an axis are for grains of all orientations side by side.", "While one sign of carrier conducts, the coefficient depends on how the relaxation time changes with energy, and not on its length. The second set of values has scattering in proportion to the density of states, which in doped crystals missed measurements by more, nearly always falling short, and sometimes had the wrong sign.", "The highest power factor is sought among the dopings of 10¹⁷ to 10²¹ per cm³ that give the coefficient the carriers' own sign, and leave the Fermi level within 0.5 eV of the gap.", "Doping only moves the Fermi level in the static crystal's bands, which is crude at 10²¹ per cm³. Phonon drag and polarons are left out, and whether the crystal can be so doped or so heated isn't calculated.", "The remaining notes are on the crystal's structure and ground state.", "The gap in r²SCAN is typically 20 to 30% too narrow, by our tests."], "structure": {"cell": {"a": 3.882, "b": 10.283, "c": 15.124}, "sites": [["Ba", "2a", 0, 0, -0.0001], ["Ta", "2b", 0.5, 0, 0.1943], ["Ta", "2b", 0.5, 0, 0.4074], ["Ta", "4e", 0.5, 0.1852, 0.5848], ["Ta", "4e", 0.5, 0.1858, 0.8334], ["O", "2a", 0, 0, 0.1856], ["O", "2a", 0, 0, 0.4032], ["O", "2b", 0.5, 0, 0.5427], ["O", "2b", 0.5, 0, 0.8777], ["O", "4d", 0, 0.1763, 0.8515], ["O", "4d", 0, 0.1908, 0.5812], ["O", "4e", 0.5, 0.1225, 0.2944], ["O", "4e", 0.5, 0.1269, 0.0951], ["O", "4e", 0.5, 0.1504, 0.7112], ["O", "4e", 0.5, 0.1983, 0.4473]], "relaxed_in": "r²SCAN", "starting_structure": "a calculated one from the Materials Project"}, "values": {"net_doping_per_cm3": [1e+18, 1e+19, 1e+20, 1e+21], "seebeck_coefficient_microvolt_per_K": {"300 K": [-541, -344, -163, -44], "600 K": [-633, -435, -242, -84], "900 K": [-684, -486, -291, -116]}, "seebeck_coefficient_with_scattering_by_density_of_states_microvolt_per_K": {"300 K": [-483, -287, -115, -32], "600 K": [-583, -385, -198, -59], "900 K": [-639, -441, -248, -82]}, "seebeck_coefficient_by_axis_microvolt_per_K": {"a": {"300 K": [-555, -358, -177, -45], "600 K": [-647, -449, -255, -88], "900 K": [-696, -498, -302, -122]}, "b": {"300 K": [-516, -318, -129, -30], "600 K": [-583, -385, -190, -45], "900 K": [-627, -428, -232, -66]}, "c": {"300 K": [-510, -314, -138, -45], "600 K": [-612, -415, -226, -75], "900 K": [-669, -471, -277, -106]}}, "conductivity_over_relaxation_time_1e18_per_ohm_m_s": {"300 K": [0.04, 0.39, 3.8, 29], "600 K": [0.035, 0.35, 3.4, 29], "900 K": [0.032, 0.32, 3.2, 28]}, "conductivity_over_relaxation_time_by_axis_1e18_per_ohm_m_s": {"a": {"300 K": [0.078, 0.79, 7.9, 75], "600 K": [0.078, 0.78, 7.8, 75], "900 K": [0.076, 0.76, 7.6, 74]}, "b": {"300 K": [0.032, 0.31, 2.7, 7.8], "600 K": [0.02, 0.2, 1.8, 8.0], "900 K": [0.015, 0.15, 1.3, 7.4]}, "c": {"300 K": [0.0088, 0.086, 0.71, 4.8], "600 K": [0.0063, 0.062, 0.58, 4.5], "900 K": [0.0053, 0.053, 0.51, 4.2]}}, "fermi_level_above_the_conduction_band_bottom_eV": {"300 K": [-0.1, -0.04, 0.04, 0.22], "600 K": [-0.25, -0.13, 0.0, 0.21], "900 K": [-0.43, -0.25, -0.06, 0.2]}, "conductivity_mass_in_electron_masses": {"300 K": [0.71, 0.72, 0.75, 0.96], "600 K": [0.81, 0.81, 0.83, 0.97], "900 K": [0.88, 0.88, 0.89, 0.99]}, "seebeck_mass_in_electron_masses": {"300 K": [1.4, 1.4, 1.5, 1.5], "600 K": [1.5, 1.5, 1.5, 1.5], "900 K": [1.5, 1.5, 1.5, 1.4]}, "highest_power_factor_over_relaxation_time_1e10_W_per_m_K2_s": {"300 K": 10, "600 K": 24, "900 K": 40}, "doping_at_that_power_factor_per_cm3": {"300 K": 1e+20, "600 K": 3e+20, "900 K": 6e+20}, "seebeck_coefficient_at_that_power_factor_microvolt_per_K": {"300 K": -142, "600 K": -149, "900 K": -152}, "gap_of_these_bands_eV": 3.72}, "ground_state": {"method": "r²SCAN", "program": "dft", "energy_above_hull_meV_per_atom": 7, "magnetic_order": "none"}, "notes_on_the_results": {"notes": ["The bands are r²SCAN's, corrected by a fit to HSE06's own levels at 39 k-points. Near the edges the fit misses a point that is left out of it by about 4 meV, on average.", "The bands have a gap of 3.72 eV, against a gap of 2.73 eV in r²SCAN with spin–orbit coupling.", "Within 0.3 eV of their bottom, the conduction bands have minima at the zone-boundary point k = (0, 0.5, 0.5) (2 valleys), at Γ (one valley, 0.06 eV higher), at the zone-boundary point k = (0, 0, 1) (one valley, 0.10 eV higher), at a point near k = (0, 0.21, 0) (2 valleys, with one spin, 0.13 eV higher) and further off at other points. Here k is in the reciprocal axes of the conventional cell. Valleys with a barrier of under 15 meV between them count as one. Where the coupling parts the spins, a valley that is named for a point may lie beside it. Where two bands cross, the interpolation can make the crossing look like a valley.", "The sums count the calculated bands' states within 1.2 eV of the band edges, with BoltzTraP2's limit on the Fermi function's argument (fd._FD_XMAX) set to 60. For the second set, our script finds the mean squared velocity at each energy in bins of 0.005 meV, on up to eight randomly shifted k-meshes.", "BoltzTraP2 interpolated the bands from 939 k-points that symmetry leaves distinct, and misses further points near the edges by about 1 meV. The crystal's lattice planes lie up to 8.5 Å apart, so each k-point near a band edge was put on a line of 16 across the zone, at right angles to those planes. As a check, the sums were repeated with lines of half as many, with other random shifts. That changes the given tables of Seebeck coefficients and conductivities by 1% or less, with a coefficient's size taken as at least 86 μV/K and at most 500."]}, "run_times": {"this_property": ["r²SCAN+SOC single point with band energies, 16 runs (23 atoms, 40 k-points): from 37 s (bands at 9 k-points) to 9.1 min (bands at 73 k-points) on 16 vCPUs, summing to 43 min.", "Gaussian-process model of a hybrid's correction to the bands, 3 runs: 2 s each on 4 vCPUs (AMD EPYC), summing to 6 s.", "HSE06+SOC single point with band energies, 4 runs (23 atoms, 20 k-points, light settings): from 3.0 min (bands at 6 k-points) to 3.6 min (bands at 9 k-points) on 32 vCPUs (AMD EPYC), summing to 13 min.", "BoltzTraP2, band interpolation and Boltzmann transport, 2 runs (23 atoms, 32 bands): 49 s (939 irreducible k-points) and 72 s (441 irreducible k-points) on 4 vCPUs (Intel Xeon).", "BoltzTraP2, band interpolation and search for valleys (23 atoms, 32 bands, 287 irreducible k-points): 5 s on 4 vCPUs (Intel Xeon).", "Together these used 18 vCPU-hours."]}}